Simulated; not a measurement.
{"formula": "WNCl3", "space_group": "P-1", "property": "Bader charges", "method": {"name": "r²SCAN+rVV10, with Bader's analysis of the density", "program": "our DFT code", "known_error": "In our tests on over 100 crystals, our DFT code's and VASP's mean charges of an element differed by 0.01 e in the median, and by about 0.3 e at most, in perchlorates, where our DFT code's match a calculation with all the electrons."}, "notes": ["Sites are numbered by element in the order of the structure's list, and are given only where an element's atoms differ by 0.05 e or more.", "A Bader charge is not an oxidation state: in a salt it's usually smaller, and in an alloy it also counts how the atoms share the space.", "Our own script averages the atoms' charges, and gives any maximum of the density on a bond between two like atoms of a non-metal or metalloid to those atoms.", "The values leave out spin–orbit coupling.", "The remaining notes are on the crystal's structure and ground state.", "The gap of a halide in r²SCAN+rVV10 is typically 25 to 35% too narrow, by our tests."], "values": {"mean_charges_e": {"W": 2.52, "N": -1.06, "Cl": -0.48}, "charges_of_unlike_sites_e": {"Cl1": -0.54, "Cl2": -0.54, "Cl3": -0.48, "Cl4": -0.45, "Cl5": -0.45, "Cl6": -0.45}, "mean_basin_volumes_Å3": {"W": 11.2, "N": 15.2, "Cl": 30.1}}, "structure": {"cell": {"a": 7.808, "b": 8.139, "c": 9.092, "alpha": 98.05, "beta": 106.27, "gamma": 112.07}, "sites": [["W", "2i", 0.0138, 0.0582, 0.2282], ["W", "2i", 0.1284, 0.3552, 0.6205], ["N", "2i", 0.063, 0.2251, 0.3927], ["N", "2i", 0.0556, 0.1638, 0.6886], ["Cl", "2i", 0.07, 0.231, 0.0458], ["Cl", "2i", 0.193, 0.652, 0.4755], ["Cl", "2i", 0.2202, 0.5835, 0.8434], ["Cl", "2i", 0.3212, 0.0631, 0.2882], ["Cl", "2i", 0.3228, 0.048, 0.8846], ["Cl", "2i", 0.4483, 0.4087, 0.6608]], "relaxed_in": "r²SCAN+rVV10", "starting_structure": "a calculated one from the Materials Project"}, "ground_state": {"method": "r²SCAN+rVV10", "program": "our DFT code", "energy_above_hull_meV_per_atom": 3, "magnetic_order": "none"}, "notes_on_the_results": {"notes": ["The basins leave out 6% of the cell, where the density is under 0.001 electrons per bohr³."]}, "run_times": {"this_property": ["Our DFT code, r²SCAN+rVV10 single point with Bader charges (20 atoms, 100 k-points): 24 s on 16 vCPUs (AMD EPYC)."]}}